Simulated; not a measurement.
{"formula": "CuSb3(PO4)6", "space_group": "R3", "property": "Mössbauer parameters", "of": {"nucleus": "121Sb"}, "method": {"name": "r²SCAN", "program": "dft", "known_error": "In our tests its isomer shifts missed 16 measured ones by 0.5 mm/s on average, and its quadrupole couplings missed 83 measured ones of various elements, three of them Sb's, by 10% in the median."}, "notes": ["The parameters are for atoms at rest. Velocities are for the γ ray of 37.13 keV. The coupling is eQVzz, for the ground level's tabulated quadrupole moment Q of −543 mb (Stone, IAEA, INDC(NDS)-0833, 2021). A site's number counts its element's sites in the structure's order.", "The hyperfine field rests on the calculated magnetic order, leaves out its orbital and dipolar parts, and isn't given as a value. At Sb in Pd₂MnSb it was 15% too large (Phys. Rev. C 13, OSTI 7362589).", "The isomer shift is against InSb, from the density at the nucleus by a straight line that is fitted to the measured shifts of 16 sites. In our tests that line put InSb itself at +0.47 mm/s, and not at zero. How well it ranks similar crystals hasn't been tested.", "Spin–orbit coupling is left out, which can move the gradients at and beside Sb. In our tests it moved some heavy elements' by next to nothing, and Bi's in Bi₂Se₃ by over half.", "The gradients are those of the magnetic state, whose order, uneven filling of the orbitals or slight distortion can give a site a gradient or an asymmetry that the structure's symmetry forbids.", "The remaining notes are on the crystal's structure and ground state.", "r²SCAN can choose the wrong magnetic order, or give one to a crystal that really has none."], "caution": "The crystal's structure or ground state is in some doubt; see the notes after the results.", "values": {"sites": {"Sb1": {"isomer_shift_mm_per_s": 10.04, "quadrupole_coupling_mm_per_s": 0.69, "Vzz_1e21_V_per_m2": -1.56, "asymmetry": 0, "Vzz_axis": "along c", "contact_hyperfine_field_T": null}, "Sb2": {"isomer_shift_mm_per_s": 10.2, "quadrupole_coupling_mm_per_s": 0.37, "Vzz_1e21_V_per_m2": -0.84, "asymmetry": 0, "Vzz_axis": "along c", "contact_hyperfine_field_T": null}, "Sb3": {"isomer_shift_mm_per_s": 9.82, "quadrupole_coupling_mm_per_s": -0.23, "Vzz_1e21_V_per_m2": 0.53, "asymmetry": 0, "Vzz_axis": "along c", "contact_hyperfine_field_T": null}}, "mean_isomer_shift_mm_per_s": 10.02}, "structure": {"cell": {"a": 8.249, "c": 22.212}, "sites": [["Cu", "3a", 0, 0, -0.0001], ["Sb", "3a", 0, 0, 0.2087], ["Sb", "3a", 0, 0, 0.4937], ["Sb", "3a", 0, 0, 0.7016], ["P", "9b", 0.0036, 0.2839, 0.0983], ["P", "9b", 0.0052, 0.7126, 0.6022], ["O", "9b", 0.0324, 0.2022, 0.4404], ["O", "9b", 0.0849, 0.2223, 0.752], ["O", "9b", 0.0887, 0.2221, 0.0501], ["O", "9b", 0.1347, 0.6661, 0.208], ["O", "9b", 0.1439, 0.4616, 0.8266], ["O", "9b", 0.1657, 0.7001, 0.9292], ["O", "9b", 0.1963, 0.7526, 0.3177], ["O", "9b", 0.2011, 0.7589, 0.6155]], "relaxed_in": "r²SCAN", "starting_structure": "a calculated one from the Alexandria database"}, "ground_state": {"method": "r²SCAN", "program": "dft", "energy_above_hull_meV_per_atom": 0, "magnetic_order": "ferromagnetic", "kind_of_order_is_decided_in_this_method": false}, "notes_on_the_results": {"notes": ["At Sb1 the calculation gives a contact hyperfine field of −0.8 T, counted as positive along the crystal's net spin moment.", "At Sb2 the calculation gives a contact hyperfine field of +0.3 T, counted as positive along the crystal's net spin moment.", "At Sb3 the calculation gives a contact hyperfine field of −0.4 T, counted as positive along the crystal's net spin moment.", "By Löwdin's projections, Sb1's valence shell holds 0.90 s and 1.65 p electrons, of which the p orbital along the axis of Vzz holds 0.55 electrons, and the two across it 0.55 each on average; Sb2's valence shell holds 0.89 s and 1.65 p electrons, of which the p orbital along the axis of Vzz holds 0.55 electrons, and the two across it 0.55 each on average; Sb3's valence shell holds 0.91 s and 1.65 p electrons, of which the p orbital along the axis of Vzz holds 0.55 electrons, and the two across it 0.55 each on average. These counts move charge from anions to cations, so they compare only between sites with like neighbours, and to about 0.03 electron. In our tests an imbalance of under 0.2 electron followed the gradient poorly. In a few test crystals an s electron was worth about −19 mm/s of shift, and a p electron +1.", "The remaining notes are on the crystal's structure and ground state.", "Learned potentials relaxed some other structures of this formula and put them higher, and DFT didn't calculate them, so one may still be lower.", "The magnetic order is undecided, since the lowest states are too close to rank with confidence. The spins lie 8.2 Å or more apart and hardly couple, so they would be paramagnetic at all but the lowest temperatures.", "Without a U, the gap in r²SCAN of a compound with moments on an open d shell can be several times too narrow."]}, "run_times": {"this_property": ["r²SCAN single point with electric field gradients (34 atoms, 128 k-points, spin-polarised): 50 s on 16 vCPUs (AMD EPYC).", "r²SCAN single point (34 atoms, 128 k-points, spin-polarised): 81 s on 16 vCPUs (AMD EPYC).", "Together these used 35 vCPU-minutes."]}}